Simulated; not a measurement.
{"material": "amorphous SiO₂/largely crystalline HfO₂ with an oxide layer of 75% V and 25% Y", "family": "dipole layers between amorphous silica and largely crystalline hafnia", "design": {"dopant": "V", "codopant": "Y", "share": 25}, "added_cations_1e14_per_cm2": {"V": 5.44, "Y": 1.81}, "method": "Learned potentials made this structure. NEP89 quenched the two films, and PET-MAD relaxed them, and then, with every mass set to 25 u, melted the middle of the stack at 5000 K, held it at 3200 K for 4.5 ps, cooled it to 1400 K in 9 ps and then to 100 K, and relaxed it. r²SCAN at 500 eV (PAW, Γ point, dipole correction) then relaxed it for up to 12 steps, towards 0.12 eV/Å. Atoms tagged 0 stayed where the potentials put them, and those tagged 2 moved as one body. The undoped stacks' and crystalline oxides' values were calculated beforehand in the DFT code, with the same PAW files. A threshold shift is the vacuum step of a blank, which is the same stack with a layer of HfO₂, less this stack's.", "check_against_measurements": "This method missed its check: for six elements, differences between mean shifts were 0.32 V off, where 0.25 was allowed and predicting no change gives 0.44. That supports a large change's direction, and not its size. The other quantities are unchecked. No measured shift was compared for V. Measured with Y alone, in other stacks: −0.14 V for 0.1 nm of its oxide, and −0.22 V for 0.7 nm (Zheng et al., IEEE Transactions on Electron Devices, 2022).", "limits": "There is no silicon channel, gate metal or fixed charge, and the layer was put at the interface by hand. The potentials have no explicit long-range electrostatics. PET-MAD's energies favour large dipoles more than r²SCAN's do, so it probably exaggerates differences between layers. The slab's free faces can set its gap. The melt's height is fixed by an assumed volume for each oxide, which the added thickness mostly repeats.", "note": "This is one small glass. Its step scatters from glass to glass by 0.6 to 1.2 V, depending on the layer, so only the mean of many is a prediction. A state's shares are as the DFT code divides it among the atoms, and another division would give other shares.", "zero_of_the_shifts": "The blank only adds HfO₂ to HfO₂, which should shift nothing, yet its vacuum step lies 0.26 ± 0.05 V from that of the stack with no layer, for an unknown cause. So the zero of these shifts is unsure by about that much, and those from the blank were mostly more negative than the measured ones.", "threshold_shift_of_all_cells_V": {"mean": -0.318, "standard_error": 0.074, "cells": 126, "mean_from_the_stack_with_no_layer": -0.05}, "r2SCAN": {"vacuum_step_hafnia_less_silica_eV": -0.981, "slab_gap_eV": 1.949, "highest_filled_state_shares": {"O": 0.96, "Si": 0.0, "Hf": 0.04, "V": 0.0, "Y": 0.0}, "lowest_empty_state_shares": {"O": 0.23, "Si": 0.0, "Hf": 0.03, "V": 0.73, "Y": 0.0}, "threshold_shift_V": 0.208, "largest_force_left_eV_per_angstrom": 0.108, "dopants": {"V": {"effective_coordination_number": 3.87, "oxygen_bond_angstrom": 1.71, "share_of_its_oxygens_on_Si": 0.08, "share_of_its_oxygens_on_Hf": 0.58}, "Y": {"effective_coordination_number": 5.93, "oxygen_bond_angstrom": 2.27, "share_of_its_oxygens_on_Si": 0.08, "share_of_its_oxygens_on_Hf": 0.38}}, "Si_O_Si_bridges": 46, "oxygens_on_one_Si": 4, "O_O_bonds": 0}, "structure_from_the_learned_potentials": {"cell_angstrom": [10.5, 10.5, 30.0], "elements": "O O O O O O Si O O O O Si O Si O O O O O O Si Si O O O Si O O Si Si O O Si O O O Si Si O O O Si O Si O Si O O O O O Si Si Si O O Si Si O Si O Si O Si O O O Si O O O Si O O O Hf O O O Hf Hf Hf O O O Hf Hf O O O O O O O O O O O Hf O O Hf O Hf O Hf O O Hf Hf O O Hf O O Hf Hf Hf O O O O O Hf Hf Hf O O O O O O Hf O O O Hf Hf O O Hf Hf O O V V O O O V O O Y V O O O V V O O O O O Y O O O O O", "tags": "10001101011011010100010001101011110100110100101110011000110110110010001012112222121121221212222111111221211221212112211222212111121221121112221211111111111111111111111111", "positions_angstrom": [[0.161, 5.382, 12.655], [0.661, 9.747, 8.258], [6.392, 0.08, 5.993], [7.056, 6.276, 7.883], [9.331, 0.976, 11.726], [6.642, 4.318, 9.714], [3.548, 4.322, 8.505], [1.135, 0.797, 12.866], [1.014, 5.761, 5.635], [1.348, 9.609, 10.862], [6.733, 7.116, 13.749], [2.032, 4.522, 5.934], [4.808, 6.492, 11.747], [6.484, 9.16, 10.077], [0.21, 8.219, 6.14], [8.582, 1.962, 9.483], [8.786, 9.761, 6.983], [3.73, 5.32, 9.723], [6.623, 9.384, 8.408], [3.448, 2.837, 9.152], [7.683, 5.137, 8.814], [4.143, 7.984, 11.541], [4.848, 4.446, 7.536], [6.923, 8.059, 6.058], [3.56, 4.6, 5.282], [10.328, 6.114, 9.588], [5.041, 3.952, 11.696], [0.083, 6.417, 8.047], [1.5, 10.43, 9.486], [8.781, 2.547, 8.007], [7.141, 7.903, 10.96], [2.618, 4.76, 12.032], [1.278, 8.088, 11.35], [2.707, 7.507, 10.916], [0.452, 0.403, 5.88], [0.551, 3.037, 11.943], [10.4, 6.648, 6.436], [6.131, 1.59, 6.561], [0.76, 4.898, 10.12], [8.951, 7.341, 12.651], [1.228, 3.154, 5.485], [1.063, 4.515, 11.673], [7.602, 1.926, 7.12], [0.953, 1.858, 6.446], [0.135, 7.428, 10.444], [5.069, 4.354, 5.929], [8.768, 5.798, 9.813], [4.918, 8.913, 10.441], [7.259, 2.594, 11.632], [2.431, 1.623, 7.056], [10.278, 2.245, 7.5], [0.358, 1.495, 11.596], [8.008, 1.369, 10.875], [3.51, 1.493, 8.248], [5.62, 2.829, 5.609], [5.017, 1.381, 7.714], [7.448, 6.916, 12.261], [6.609, 4.038, 11.323], [8.871, 6.285, 5.95], [4.012, 5.14, 11.312], [0.903, 1.332, 10.066], [7.275, 6.494, 6.291], [7.337, 5.3, 12.03], [10.267, 6.765, 13.358], [2.263, 4.556, 7.546], [8.531, 4.134, 7.876], [7.076, 0.064, 10.675], [10.399, 9.663, 6.813], [6.222, 5.468, 5.536], [3.064, 0.186, 9.057], [0.936, 7.859, 12.934], [7.186, 9.444, 6.872], [9.143, 7.362, 18.754], [3.998, 10.334, 24.705], [4.08, 1.404, 20.921], [9.576, 8.044, 20.567], [9.235, 2.688, 22.704], [7.494, 7.894, 24.66], [7.5, 10.337, 24.708], [5.746, 3.935, 24.288], [10.41, 0.556, 19.357], [7.497, 1.277, 23.183], [2.919, 6.458, 15.637], [3.923, 1.829, 16.991], [3.996, 2.641, 24.655], [7.258, 0.641, 19.273], [4.001, 6.522, 23.182], [9.248, 0.158, 22.894], [2.748, 6.558, 18.733], [3.995, 5.085, 24.713], [0.582, 6.549, 20.976], [2.241, 2.681, 22.703], [0.501, 5.081, 24.718], [9.242, 7.935, 22.702], [5.75, 0.158, 22.891], [1.036, 7.273, 17.251], [6.479, 4.404, 19.349], [3.279, 9.533, 17.394], [2.017, 8.55, 18.533], [8.814, 9.96, 20.099], [0.544, 9.963, 17.6], [5.75, 9.186, 24.28], [5.743, 2.685, 22.7], [2.068, 2.805, 17.34], [7.496, 5.086, 24.717], [2.351, 2.433, 20.622], [5.816, 7.211, 18.922], [0.491, 2.639, 24.658], [9.244, 3.936, 24.292], [5.22, 8.092, 20.538], [5.749, 5.406, 22.898], [0.709, 9.194, 19.971], [7.497, 6.525, 23.188], [3.764, 3.996, 20.787], [5.631, 1.994, 18.907], [2.251, 9.183, 24.281], [0.501, 6.519, 23.185], [5.618, 3.026, 20.65], [9.84, 0.552, 15.133], [2.257, 7.93, 22.696], [7.49, 2.643, 24.661], [4.004, 7.892, 24.653], [9.249, 5.409, 22.906], [2.361, 5.572, 20.439], [3.997, 1.272, 23.18], [9.744, 6.467, 16.845], [1.635, 3.903, 19.422], [5.877, 9.902, 19.926], [0.629, 1.401, 21.005], [0.506, 7.89, 24.652], [3.45, 4.381, 17.349], [2.249, 5.403, 22.895], [9.248, 9.188, 24.286], [3.972, 6.607, 21.112], [7.659, 6.928, 20.919], [0.499, 10.33, 24.711], [7.429, 6.156, 19.041], [4.227, 0.232, 18.812], [7.083, 1.599, 21.039], [2.246, 0.155, 22.892], [0.496, 1.271, 23.185], [2.247, 3.935, 24.288], [3.934, 8.647, 12.955], [5.75, 7.934, 22.696], [5.159, 0.915, 16.066], [1.01, 0.735, 14.597], [2.293, 1.301, 18.879], [7.917, 3.014, 17.106], [1.694, 2.045, 15.471], [9.646, 10.012, 16.573], [4.596, 0.034, 14.799], [10.054, 6.425, 14.905], [3.552, 8.613, 15.003], [2.347, 5.782, 17.001], [3.533, 9.069, 19.888], [9.174, 8.479, 16.23], [1.676, 9.82, 15.059], [9.188, 3.171, 18.117], [6.418, 6.588, 15.42], [7.619, 6.246, 16.793], [1.008, 4.727, 16.722], [9.297, 4.888, 18.342], [5.849, 0.017, 17.427], [6.113, 2.157, 15.556], [5.666, 3.663, 17.144], [8.572, 0.255, 17.638], [5.383, 7.727, 15.974], [0.107, 2.21, 17.682], [5.618, 5.13, 15.453], [8.879, 2.143, 19.465]]}, "structure_after_r2SCAN": {"cell_angstrom": [10.5, 10.5, 30.0], "elements": "O O O O O O Si O O O O Si O Si O O O O O O Si Si O O O Si O O Si Si O O Si O O O Si Si O O O Si O Si O Si O O O O O Si Si Si O O Si Si O Si O Si O Si O O O Si O O O Si O O O Hf O O O Hf Hf Hf O O O Hf Hf O O O O O O O O O O O Hf O O Hf O Hf O Hf O O Hf Hf O O Hf O O Hf Hf Hf O O O O O Hf Hf Hf O O O O O O Hf O O O Hf Hf O O Hf Hf O O V V O O O V O O Y V O O O V V O O O O O Y O O O O O", "tags": "10001101011011010100010001101011110100110100101110011000110110110010001012112222121121221212222111111221211221212112211222212111121221121112221211111111111111111111111111", "positions_angstrom": [[0.384, 5.465, 12.991], [0.661, 9.747, 8.258], [6.392, 0.08, 5.993], [7.056, 6.276, 7.883], [9.355, 0.992, 11.664], [6.645, 4.33, 9.725], [3.548, 4.322, 8.505], [1.28, 1.31, 12.656], [1.014, 5.761, 5.635], [1.32, 9.824, 10.888], [6.833, 7.496, 13.562], [2.032, 4.522, 5.934], [4.622, 6.528, 11.814], [6.458, 9.181, 10.048], [0.21, 8.219, 6.14], [8.556, 1.972, 9.48], [8.786, 9.761, 6.983], [3.71, 5.323, 9.734], [6.623, 9.384, 8.408], [3.448, 2.837, 9.152], [7.683, 5.137, 8.814], [4.051, 8.044, 11.517], [4.848, 4.446, 7.536], [6.923, 8.059, 6.058], [3.56, 4.6, 5.282], [10.276, 6.321, 9.601], [5.02, 3.967, 11.698], [0.083, 6.417, 8.047], [1.478, 10.523, 9.448], [8.781, 2.547, 8.007], [7.157, 7.91, 10.838], [2.59, 4.598, 12.026], [1.19, 8.279, 11.271], [2.605, 7.645, 10.858], [0.452, 0.403, 5.88], [0.154, 3.295, 11.666], [10.4, 6.648, 6.436], [6.131, 1.59, 6.561], [0.809, 5.302, 10.286], [9.033, 7.184, 12.412], [1.228, 3.154, 5.485], [1.003, 4.657, 11.751], [7.602, 1.926, 7.12], [0.953, 1.858, 6.446], [0.018, 7.742, 10.303], [5.069, 4.354, 5.929], [8.755, 5.837, 9.814], [4.904, 8.892, 10.407], [7.26, 2.618, 11.643], [2.431, 1.623, 7.056], [10.278, 2.245, 7.5], [0.287, 1.718, 11.413], [7.984, 1.382, 10.872], [3.51, 1.493, 8.248], [5.62, 2.829, 5.609], [5.017, 1.381, 7.714], [7.476, 6.968, 12.143], [6.583, 4.058, 11.333], [8.871, 6.285, 5.95], [3.953, 5.124, 11.33], [0.881, 1.476, 9.915], [7.275, 6.494, 6.291], [7.226, 5.358, 12.054], [10.293, 6.921, 13.348], [2.263, 4.556, 7.546], [8.531, 4.134, 7.876], [7.037, 0.084, 10.682], [10.399, 9.663, 6.813], [6.222, 5.468, 5.536], [3.064, 0.186, 9.057], [0.866, 8.054, 12.846], [7.186, 9.444, 6.872], [9.048, 8.302, 18.629], [3.946, 11.406, 24.544], [4.05, 2.436, 20.784], [9.524, 9.038, 20.409], [9.183, 3.759, 22.542], [7.442, 8.966, 24.498], [7.448, 11.408, 24.547], [5.694, 5.007, 24.126], [10.422, 1.495, 19.168], [7.445, 2.348, 23.021], [3.031, 7.306, 15.708], [3.982, 2.656, 16.679], [3.944, 3.713, 24.494], [7.256, 1.611, 19.13], [3.949, 7.593, 23.02], [9.196, 1.229, 22.733], [2.76, 7.459, 18.632], [3.943, 6.156, 24.552], [0.516, 7.612, 20.842], [2.189, 3.753, 22.541], [0.449, 6.153, 24.556], [9.19, 9.007, 22.541], [5.698, 1.23, 22.729], [1.021, 8.099, 17.154], [6.43, 5.33, 19.163], [3.283, 10.43, 17.197], [2.03, 9.447, 18.356], [8.806, 10.951, 19.942], [0.563, 10.88, 17.382], [5.698, 10.258, 24.119], [5.691, 3.756, 22.538], [2.093, 3.599, 16.973], [7.444, 6.158, 24.556], [2.298, 3.454, 20.442], [5.76, 8.169, 18.728], [0.439, 3.711, 24.497], [9.192, 5.008, 24.131], [5.244, 9.063, 20.379], [5.697, 6.477, 22.736], [0.681, 10.134, 19.739], [7.445, 7.596, 23.026], [3.737, 5.01, 20.617], [5.586, 2.912, 18.73], [2.199, 10.255, 24.119], [0.449, 7.59, 23.024], [5.544, 3.985, 20.483], [9.889, 1.312, 14.895], [2.205, 9.002, 22.534], [7.438, 3.714, 24.499], [3.952, 8.964, 24.492], [9.197, 6.48, 22.744], [2.298, 6.569, 20.399], [3.945, 2.344, 23.019], [9.726, 7.346, 16.796], [1.442, 4.989, 19.52], [5.866, 10.881, 19.763], [0.621, 2.348, 20.807], [0.454, 8.961, 24.491], [3.465, 5.14, 17.33], [2.197, 6.475, 22.734], [9.196, 10.259, 24.124], [3.948, 7.648, 20.966], [7.523, 7.973, 20.763], [0.447, 11.402, 24.55], [7.342, 7.103, 18.904], [4.224, 1.163, 18.595], [7.058, 2.612, 20.86], [2.194, 1.227, 22.73], [0.444, 2.343, 23.024], [2.195, 5.006, 24.126], [3.882, 8.843, 12.872], [5.698, 9.005, 22.534], [5.239, 1.72, 15.816], [1.064, 1.39, 14.375], [2.367, 2.341, 18.659], [7.982, 3.963, 16.949], [1.746, 2.764, 15.164], [9.643, 10.867, 16.401], [4.725, 0.779, 14.549], [9.922, 6.964, 14.894], [3.657, 9.38, 14.864], [2.397, 6.578, 17.013], [3.526, 10.036, 19.686], [9.185, 9.309, 16.097], [1.703, 10.491, 14.908], [9.255, 4.112, 17.962], [6.454, 7.296, 15.278], [7.577, 7.04, 16.689], [1.091, 5.494, 16.609], [9.32, 5.818, 18.257], [5.889, 0.912, 17.242], [6.219, 2.962, 15.359], [5.693, 4.46, 17.006], [8.605, 1.165, 17.465], [5.573, 8.615, 15.679], [0.16, 3.096, 17.526], [5.488, 5.955, 15.403], [8.897, 3.092, 19.287]]}, "run_times": ["melt and quench of 2 cells with the learned potential PET-MAD, 64 runs (170 atoms): 2,615 to 6,395 s each on 4 vCPUs (AMD EPYC, Intel Xeon).", "r²SCAN relaxation, 128 runs (170 atoms): 99 to 728 s each on 16 vCPUs (AMD EPYC, Intel Xeon).", "HSE06 single point, 4 runs (170 atoms): 606 to 1,028 s each on 16 vCPUs (AMD EPYC, Intel Xeon)."]}